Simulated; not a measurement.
{"material": "amorphous In₉₂W₈ oxide", "nominal_atomic_percent": {"In": 35.11, "O": 61.83, "W": 3.05}, "how_its_cells_were_made": "The learned potential PET-MAD-S 1.6 cooled 6 melts of about 100 atoms (starting temperature 3000 to 3500 K) at 66 to 76 K/ps, with its pressure corrected to DFT's, to 45% of their starting temperature, and then to 300 K in a few ps. VASP, in r²SCAN+rVV10 without spin, then relaxed each glass's atoms and volume at 0 K. Springs kept the hot anions from pairing. So fast a quench leaves more disorder than a real glass has, and the composition may really crystallise or unmix.", "cell": "Number 4 of 6. One cell's values scatter about the glass's.", "atoms_in_the_cell": {"In": 34, "O": 60, "W": 3}, "structure": {"method": "A learned potential's quench, last relaxed in r²SCAN+rVV10 by our DFT code.", "cubic_cell_side_angstrom": 10.809, "positions_angstrom": {"In": [[1.11, 3.24, 4.85], [8.28, 0.56, 10.65], [0.3, 1.95, 7.96], [10.21, 8.36, 1.76], [3.27, 6.0, 5.46], [7.26, 2.15, 2.48], [5.54, 9.4, 9.19], [3.01, 3.83, 7.66], [7.65, 5.38, 2.1], [8.29, 3.16, 5.83], [6.09, 5.51, 8.09], [3.13, 0.92, 9.87], [0.49, 8.8, 6.3], [4.9, 0.36, 1.7], [1.67, 6.26, 2.47], [10.08, 3.26, 2.15], [6.19, 2.01, 8.27], [3.0, 0.27, 6.71], [4.33, 3.54, 3.39], [6.13, 6.25, 4.54], [5.19, 3.6, 0.01], [8.49, 0.12, 7.21], [10.72, 5.48, 7.67], [8.14, 7.82, 6.85], [8.09, 7.55, 10.08], [1.7, 1.21, 2.13], [9.92, 5.93, 4.5], [7.0, 8.67, 2.05], [1.63, 4.17, 10.44], [6.23, 0.15, 4.89], [8.51, 4.09, 9.65], [4.86, 6.55, 0.67], [2.56, 8.95, 0.64], [0.03, 9.84, 9.35]], "O": [[2.61, 2.43, 3.59], [8.08, 6.53, 3.86], [7.06, 0.05, 8.89], [9.59, 9.18, 7.71], [10.27, 10.17, 5.07], [4.82, 3.63, 8.62], [3.98, 1.97, 0.68], [4.46, 7.67, 4.83], [10.78, 1.77, 3.68], [8.13, 0.9, 4.09], [5.99, 3.87, 1.98], [9.08, 1.45, 1.66], [8.76, 9.48, 2.88], [10.1, 7.04, 6.3], [0.25, 10.39, 2.32], [9.76, 0.85, 9.17], [6.17, 8.25, 0.17], [3.52, 7.41, 10.13], [9.64, 1.7, 6.52], [3.38, 7.92, 2.37], [6.87, 0.06, 1.31], [1.23, 8.11, 8.94], [0.95, 2.81, 1.01], [0.22, 7.41, 3.49], [3.13, 5.35, 3.48], [10.52, 3.77, 8.98], [3.8, 8.88, 7.98], [3.07, 10.43, 2.46], [6.82, 1.6, 6.32], [0.36, 4.65, 3.28], [5.46, 1.61, 3.41], [7.06, 2.49, 10.25], [1.81, 5.5, 8.8], [4.17, 10.49, 5.16], [4.99, 4.59, 5.14], [1.53, 10.62, 10.68], [8.96, 4.4, 0.84], [1.19, 10.51, 7.54], [7.36, 9.58, 6.0], [4.05, 6.06, 7.59], [7.05, 6.14, 6.36], [1.08, 7.45, 0.85], [4.23, 10.09, 10.71], [4.4, 0.76, 8.2], [3.48, 4.87, 0.55], [9.3, 9.29, 10.71], [2.02, 2.15, 6.51], [8.28, 3.67, 3.64], [5.94, 6.68, 2.44], [2.1, 9.11, 4.72], [10.07, 4.32, 5.9], [1.83, 4.71, 6.18], [2.1, 2.56, 9.13], [7.48, 3.77, 7.79], [8.49, 7.19, 1.28], [6.74, 7.8, 8.46], [2.03, 7.35, 6.63], [5.52, 9.57, 3.29], [6.31, 5.41, 10.25], [9.0, 6.09, 8.88]], "W": [[3.66, 9.06, 3.88], [9.74, 0.14, 3.57], [2.8, 7.4, 8.39]]}}, "density": {"method": "The volume that VASP's r²SCAN+rVV10 gave after the learned potential's quench.", "known_error": "It was 4% from the measured density (root mean square) in 45 oxide glasses and dense films.", "g_per_cm3": 7.12}, "thermal_conductivity": {"method": "Calculated by the harmonic theory of Allen and Feldman, in r²SCAN+rVV10 without spin, by our plane-wave PAW DFT code. That relaxed the cell's atoms again at its volume, to 0.003 eV/Å, and found its force constants by perturbation theory, at 500 eV and Γ. They were interpolated to 4×4×4 wavevectors, with the long-ranged forces of the Born charges. A mode's diffusivity sums its couplings to the others by the heat flux, and we gave that sum's delta function a Gaussian's standard deviation of 1 meV, which is four spacings of the lower half of the modes. The modes have Bose–Einstein statistics, and the structure is frozen at every temperature. Anharmonicity, the long free paths of sound waves, any electrons' heat and a film's interfaces are left out.", "known_error": "It usually reads low, and it failed its check on films. For about 55 bulk oxide glasses at room temperature, it gave a median 0.8 of the measured value, and 0.65 to 1.1 for eight in ten. About a quarter of those were measured as diffusivities, which we multiplied by our own heat capacities. For 19 oxide and nitride films the median was 0.8 too, but that range was 0.5 to 1.6, and it predicted the changes between one laboratory's films no better than assuming none. In–Zn and In–Ga–Zn oxides read 0.45 to 0.75, and no oxide of Hf or Zr could be checked. Other temperatures are nearly unchecked, and the cold values can be much lower still, as Si₃N₄'s was at 100 K.", "at_300_k_w_per_m_k": 0.782, "along_x_y_and_z_at_300_k_w_per_m_k": [0.771, 0.801, 0.775], "by_temperature_w_per_m_k": {"100 K": 0.432, "150 K": 0.572, "200 K": 0.669, "250 K": 0.736, "300 K": 0.782, "400 K": 0.837, "500 K": 0.867, "600 K": 0.884}}, "dielectric_response": {"method": "Perturbation theory in r²SCAN+rVV10 by our DFT code, on a shifted 2×2×2 mesh, with the ions' part from the harmonic modes at Γ. One soft mode can dominate that part in a cell.", "known_error": "These weren't themselves checked against measurements. In 356 oxide cells both constants were a median 2% above those of a method in VASP, whose static constant erred by about 25% against measured oxides. That one was 1.6 to 1.8 times too high for five of nine films with much La or Zr, and only 0.4 to 0.6 of the four highest measured constants, those of Nb₂O₅, SrTa₂O₆, LaLuO₃ and a bismuth borate.", "electronic_dielectric_constant": 4.64, "static_dielectric_constant": 17.2, "mean_born_charges_e": {"In": 3.35, "O": -2.23, "W": 6.65}}, "run_times": ["r²SCAN+rVV10 relaxation, perturbation theory with a field and Allen–Feldman sums in our DFT code (97 atoms): 598 s on 16 vCPUs (AMD EPYC)."]}